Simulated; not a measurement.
{"formula": "Sr2OTe", "space_group": "P4/nmm", "property": "relaxed structure and formation energy", "method": {"name": "r²SCAN+rVV10", "program": "dft", "known_error": "On compounds with a large volume per atom in our tests, it missed measured formation enthalpies by 0.06 eV per atom and volumes by 1.7% on average. Its competing phases and elements may have used any of our builds. Put on one zero, their energies agreed within 0.13 meV per atom in nine of ten, but about one magnetic run in fifty ended in another state."}, "notes": ["A learned potential took the relaxation's first steps, and DFT finished it. No distortion of lower symmetry was looked for, except any that an order of spins or orbitals brings, so the crystal may be unstable against one.", "The values with spin–orbit coupling rest on a further run, with no atom moved. All the others leave it out.", "The hull is built from a list of measured and predicted phases of these elements, in the same method. Most of those were relaxed by a learned potential and then loosely by DFT, which in a few left the potential's cell as it was.", "A label such as Sr1 counts that element's sites, in the structure's order.", "Our list of phases has no other structure of this formula, so none was compared.", "The gap in r²SCAN+rVV10 is typically 20 to 30% too narrow, by our tests.", "With spin–orbit coupling a gap in r²SCAN+rVV10 is usually too narrow, so it needn't be nearer the real one than the gap without."], "structure": {"origin_choice": 2, "cell": {"a": 4.76, "c": 9.461}, "sites": [["Sr", "2a", 0.75, 0.25, 0], ["Sr", "2c", 0.25, 0.25, 0.3312], ["O", "2c", 0.25, 0.25, 0.0826], ["Te", "2c", 0.25, 0.25, 0.6928]], "relaxed_in": "r²SCAN+rVV10", "before_relaxation": {"source": "a calculated one, made by putting other elements into a structure from the Materials Project or the Crystallography Open Database and relaxing it with the learned potential PET-OMat", "space_group": "P4/nmm", "origin_choice": 2, "cell": {"a": 4.81, "c": 9.563}, "sites": [["Sr", "2a", 0.75, 0.25, 0], ["Sr", "2c", 0.25, 0.25, 0.3299], ["O", "2c", 0.25, 0.25, 0.0818], ["Te", "2c", 0.25, 0.25, 0.6908]]}}, "values": {"formation_energy_eV_per_atom": -2.54, "energy_above_hull_meV_per_atom": 1, "cohesive_energy_eV_per_atom": 4.85, "band_gap_eV": 2.31, "gap_is_direct": true, "least_direct_gap_eV": 2.31, "density_g_per_cm3": 4.94, "volume_Å3_per_atom": 26.8, "magnetic_order": "none", "formation_energy_with_spin_orbit_eV_per_atom": -2.536, "band_gap_with_spin_orbit_eV": 2.14, "least_direct_gap_with_spin_orbit_eV": 2.14, "dimensions_of_bonding": 3, "is_polar": false, "nearest_neighbours_Å": {"Sr–O": 2.35, "Sr–Te": 3.37}, "neighbours": {"Sr1": "4 O at 2.51 Å, 4 Sr at 3.37 Å and 4 Te at 3.76 Å [SrO₄Te₄ triangular dodecahedron]", "Sr2": "1 O at 2.35 Å and 5 Te (4 at 3.37 and 1 at 3.42 Å) [SrOTe₅ octahedron, angles 86 to 94°]", "O": "5 Sr (1 at 2.35 and 4 at 2.51 Å)", "Te": "9 Sr (4 at 3.37, 1 at 3.42 and 4 at 3.76 Å)"}, "lowest_mixture_of_other_formulas": [{"formula": "SrO", "space_group": "Fm-3m", "share_of_atoms": 0.5, "formation_energy_eV_per_atom": -3.043, "structure_is_from": "the Materials Project"}, {"formula": "SrTe", "space_group": "Fm-3m", "share_of_atoms": 0.5, "formation_energy_eV_per_atom": -2.04, "structure_is_from": "the Materials Project"}], "energy_above_that_mixture_meV_per_atom": 1}, "notes_on_the_results": {"notes": ["Through its 4 O and 4 Te, Sr1 shares faces with 8 Sr, edges with 4 Sr, and corners with 12 Sr. Through its 1 O and 5 Te, Sr2 shares faces with 4 Sr, edges with 8 Sr, and corners with 16 Sr (Sr–Te–Sr 120 to 172°).", "The formation energy is relative to fcc Sr (ferromagnetic in r²SCAN+rVV10, unlike the real metal; the moments lower that metal by about 8 meV per Sr atom), O₂ molecules and trigonal Te.", "The relaxed crystal is itself among the listed phases, one built by analogy with a form of Ba₂OTe.", "No moments survive from a start with parallel spins.", "The band gap is direct, at Γ."]}, "run_times": {"relaxation_and_ground_state": ["The learned potential PET-MAD, first guess at the structure, which DFT may not use (8 atoms): 12 s on 4 vCPUs (Intel Xeon).", "r²SCAN+rVV10 single point, 3 runs (8 atoms): from 5 s (36 k-points) to 8 s (75 k-points, spin-polarised) on 4 vCPUs, summing to 19 s.", "r²SCAN+rVV10 relaxation (8 atoms, 75 k-points, 4 steps): 7 s on 4 vCPUs (AMD EPYC 9R14).", "r²SCAN+rVV10 single point with band energies, 2 runs (8 atoms, 75 k-points): 7 s (bands at 3 k-points) and 11 s (bands at 45 k-points) on 4 vCPUs (Intel Xeon 6975P-C).", "r²SCAN+rVV10+SOC single point with band energies, 2 runs (8 atoms, 36 k-points): 12 s (with a search for the band edges over many further k-points) and 15 s (bands at 10 k-points) on 4 vCPUs (Intel Xeon 6975P-C).", "Together these used 5.5 vCPU-minutes."]}}